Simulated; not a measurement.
{"formula": "Nb8Mn", "space_group": "I4/mmm", "property": "pair of antisites", "of": {"defect": "Mn and Nb on each other's sites", "charge": 0}, "method": {"name": "r²SCAN supercell, relaxed in a fixed cell", "program": "dft", "known_error": "It wasn't checked against measurement; in our tests larger cells changed it by up to 0.52 eV, and may change it by more where the two atoms aren't neighbours or leave their sites."}, "notes": ["Two nearby atoms of unlike elements, from among Mn and Nb, were exchanged in a ferromagnetic supercell of 54 atoms that repeats every 9.8 Å, and all atoms were relaxed in the fixed cell.", "An element's sites are numbered in the order in which the structure lists them.", "The remaining notes are on the crystal's structure and ground state.", "r²SCAN can give a metal moments that are too large, or that the real one lacks, and can choose the wrong order."], "values": {"energy_to_exchange_two_nearby_atoms_eV": 0.0}, "structure": {"cell": {"a": 9.755, "c": 3.317}, "sites": [["Nb", "8h", 0.3352, 0.3352, 0], ["Nb", "8i", 0.3293, 0, 0], ["Mn", "2a", 0, 0, 0]], "relaxed_in": "r²SCAN", "starting_structure": "a calculated one from the Alexandria database"}, "ground_state": {"method": "r²SCAN", "program": "dft", "energy_above_hull_meV_per_atom": 26, "magnetic_order": "ferromagnetic"}, "notes_on_the_results": {"notes": ["The cheapest pair is Mn–Nb1 (2.81 Å), whose exchange takes 0.00 eV.", "The mean distance to the atoms that were nearest to each site goes from 2.81 to 2.82 Å with Nb on Mn's site (1 Mn and 7 Nb) and from 2.83 to 2.83 Å with Mn on Nb1's site (7 Nb and 1 Mn).", "The exchanged atoms' moments: Mn −3.5 μB, against +3.2 on its own site. Each is counted in a sphere whose size follows the atom's shortest bond, so part of a change can come from that. It changes the crystal's net moment by −3.21 μB.", "A learned potential (PET-OMat) gave DFT its first guesses, and found no other low minimum by pushing the atoms around this pair, leaving aside any in which it goes back. Also relaxed: Mn–Nb2 (3.21 Å), 0.27 eV higher. That comparison is only on the relaxation's coarser k-points."]}, "run_times": {"this_property": ["The learned potential PET-OMat, relaxations of a supercell with an antisite pair (54 atoms, 2 defect positions): 20 s on 16 vCPUs (Intel Xeon).", "r²SCAN relaxation in a fixed cell, 5 runs (54 atoms, 3×3×3 k-mesh, spin-polarised): from 2.0 min to 4.4 min (both of those: 5 steps) on 16 vCPUs (Intel Xeon), summing to 15 min.", "r²SCAN single point, 8 runs (spin-polarised): from 42 s (54 atoms, 3×3×3 k-mesh) to 9.7 min (54 atoms, 150 k-points) on 16 vCPUs, summing to 24 min.", "r²SCAN single point (9 atoms, 162 k-points, spin-polarised): 26 s on 4 vCPUs (Intel Xeon).", "Together these used 10 vCPU-hours.", "Its runs, timed or not, include those on the perfect crystal."]}}